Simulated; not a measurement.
{"film": "amorphous In₂O₃", "defect": "an oxygen vacancy", "method": "Plane-wave PAW DFT in VASP 6.6.1, with the potentials In_d, Ga_d_GW, Zn, O and H, at 450 eV, in a periodic amorphous cell of about 72 metal atoms, made self-consistent at the one k-point (¼, ¼, ¼). Each run begins with a rough one in PBEsol, which in a charged cell gives a BRMIX warning, as it starts from neutral atoms. Every run is a single point at a structure that r²SCAN relaxed in our DFT code, in a cell that a learned potential had quenched. A defect's structure is a minimum from a search about one site. It needn't be the lowest there, nor its charge the stable one. The cell has one defect for about 100 O, and a uniform background cancels any charge. Its O are matched to the perfect film's by the least movement, which also names any vacant site, and a distance from the defect is from the nearest of that site and its H. r²SCAN and LAK are meta-GGAs, and HSE06 is a screened hybrid. A shift is a core electron's binding energy, as XPS sees it, less its element's mean in the perfect cell. An initial-state shift has no hole, and is that of the depth of r²SCAN's 1s level, for the metals too. A shift with the hole comes from the cost in total energy of taking an electron from one atom's O 1s, In 3d, Ga 2p or Zn 2p shell and out of the cell, while the valence electrons relax, without spin, and the atoms and the other core electrons are held. That cost less the 1s level's depth is set against its mean over eight O, or two atoms of that metal, drawn at random from the perfect cell, and the difference is added to the initial-state shift. A defect's cell is aligned with the perfect one on the levels of the half of the atoms that lie furthest from the defect. The atoms described are any hydroxyl's O, the nearest metal to any H on metal and, where electrons are trapped, the nearby metal or pair of metals whose spheres gain most s electrons in r²SCAN. Beside an H, those must also match the metals that hold the electrons in our DFT code. If that leaves no O or no metal, the most changed one is added, which is that within 4 Å whose 1s level the defect moves most, up or down. In, Ga and Zn count as bonded to O within 2.65, 2.35 and 2.5 Å, and to H within 2.45, 2.2 and 2.25, and H to O within 1.3.", "film's_making": "The film is modelled by 7 cubic, periodic and stoichiometric cells of 180 atoms, with no surface and no hydrogen of their own. A learned potential cooled each from a melt, at 30 K/ps from 1,900 to 700 K, at no pressure. Most compositions were cooled more slowly, but those like this one then tend to crystallise. 5 more of this film's cells were dropped for beginning to crystallise. r²SCAN relaxed the cells to zero pressure, though a cube keeps a shear stress of about 1 GPa, and aged them: it put a vacancy (neutral, and +2) or a proton at each O, or a hydride beside each metal atom, relaxed, undid that and relaxed again, and kept any form that was over 0.04 eV lower with no O–O or metal–metal bond. A wider search can still find lower ones. A sputtered or ALD film isn't made so, and its structure may differ.", "known_errors": "An initial-state shift can have the wrong sign beside a defect: in our first 450 or so defects, r²SCAN's hole added 0.4 to 1.0 eV at a hydroxyl, and took 0.3 to 1.0 eV from a metal with trapped electrons, 0.2 ± 0.1 from a hydride's metal and 0.1 ± 0.2 from an O beside a vacancy. Beside a charged defect that was alone, with no free carriers, the shifts would be roughly 0.2 eV higher for each positive charge and lower for each negative one, which can be 100% of them, and that isn't added. The few drawn atoms leave the zero of the shifts with a hole unsure by about 0.04 eV, or 8% of a shift of 0.5 eV. In five defects' cells, a cutoff of 600 eV or four k-points moved r²SCAN's shifts by at most 0.01 eV, or 2% of their mean size. Between gases, such shifts were within about 5% of those of PySCF with all electrons, though each metal had only two or three gases. No larger cell was tried, and no second code has repeated a film.", "lab_check": "Against hydroxyls' measured O 1s shifts in eight crystalline hydroxides and oxyhydroxides, r²SCAN's were 14% (0.16 eV) off on average, mostly too small, which passes our bar of 25%. LAK's and HSE06's were 12% off. In amorphous InGaZnO₄, ZnGa₂O₄ and ZnAl₂O₄, seven separations of O 1s from a metal's line, less the same in that metal's own oxide, were 92% (0.23 eV) off in r²SCAN, which misses that bar, though the sources themselves scatter by 0.1 to 0.3 eV. The shifts of metal–metal bonds in GaSe and InSe had the right sign and were 33% too small, but are too few for a test. No shift at a vacancy or a hydride was checked.", "series": "XPS shifts: oxygen vacancies in amorphous In₂O₃", "cell": {"name": "cell 4, site 104", "atoms_with_no_defect": "In72 O108", "side_Å": 13.44, "film's_density_g/cm³": 6.77}, "charge": "+2", "metals_about_the_vacant_site_in_the_perfect_film": "In4", "atoms_within_4_Å_of_the_defect_or_described_below,_by_their_numbers_in_this_cell,_xyz_in_Å": "the vacant site: 0.00 0.00 0.00; O 146: 1.36 0.42 -1.41; In 48: 0.86 2.06 -0.08; O 176: 1.41 0.83 1.61; In 42: -2.35 -0.44 -0.11; In 25: 1.95 -1.33 -0.48; O 168: -1.49 -1.38 1.77; In 30: 0.34 -0.78 2.57; O 88: -1.68 -1.49 -1.84; O 144: -1.00 2.70 -0.75; O 99: -2.56 1.08 1.33; O 91: 1.67 -2.05 1.60; O 82: 0.65 -2.96 -0.78; O 126: -3.26 1.16 -1.32; O 103: 3.86 -0.59 -0.06; O 92: 0.73 3.56 1.46; O 134: -0.40 0.70 3.85; In 66: -1.97 2.29 -2.55; O 162: 2.15 3.06 -1.36", "atoms": [{"line": "O 1s of atom 176", "is": "the most changed O within 4 Å", "neighbours_(and_how_many_O_each_metal_has)": "In at 2.16 Å (5 O), In at 2.16 Å (5 O), In at 2.23 Å (5 O), In at 2.28 Å (5 O)", "from_the_defect_Å": 2.29, "in_the_perfect_film": "In at 2.14 Å (5 O), In at 2.14 Å (5 O), In at 2.15 Å (5 O), In at 2.23 Å (5 O)", "moved_from_there_Å": 0.37, "initial-state_shift_in_r²SCAN_eV": 0.72, "of_which_the_change_from_the_perfect_film_eV": 0.54, "shift_with_the_hole_eV": {"r²SCAN": 0.6, "LAK": 0.65, "HSE06": 0.63}}, {"line": "In 3d of atom 42", "is": "the most changed metal within 4 Å", "neighbours": "O at 2.11, 2.13, 2.13, 2.20 and 2.27 Å; nearest metal In at 3.19 Å", "from_the_defect_Å": 2.39, "in_the_perfect_film": "O at 2.16, 2.17, 2.19, 2.21, 2.30 and 2.36 Å; nearest metal In at 3.29 Å", "moved_from_there_Å": 0.18, "initial-state_shift_in_r²SCAN_eV": 0.31, "of_which_the_change_from_the_perfect_film_eV": 0.21, "shift_with_the_hole_eV": {"r²SCAN": 0.23, "LAK": 0.23, "HSE06": 0.26}}], "other_atoms_within_4_Å": {"columns": "the atom (and its neighbours), its distance from the defect in Å, its initial-state shift in r²SCAN, and the change in that from the perfect film, in eV", "rows": ["O 146 (In3) 2.00 0.29 0.49", "In 48 (5 O) 2.23 0.10 -0.04", "In 25 (5 O, was 6 O) 2.41 0.19 0.07", "O 168 (In4) 2.69 0.53 0.26", "In 30 (5 O) 2.71 0.37 0.12", "O 88 (In3) 2.91 -0.06 0.20", "O 144 (In3) 2.97 0.04 0.22", "O 99 (In3) 3.08 -0.31 0.26", "O 91 (In4) 3.09 0.59 0.27", "O 82 (In4) 3.14 0.42 0.00", "O 126 (In4) 3.71 -0.19 0.01", "O 103 (In3, was In4) 3.91 -0.03 -0.40", "O 92 (In4) 3.92 0.18 0.15", "O 134 (In4) 3.94 0.47 -0.09", "In 66 (5 O) 3.95 -0.14 -0.03", "O 162 (In4) 3.98 0.07 -0.26"]}, "initial-state_shifts_in_r²SCAN_of_the_cell's_107_O": {"mean_change_from_the_perfect_film_of_the_13_within_4_Å_eV": 0.13, "greatest_eV": {"here": 0.72, "at_the_same_sites_in_the_perfect_film": 0.6}, "number_over_+0.8_eV": {"here": 0, "at_the_same_sites_in_the_perfect_film": 0}}, "rough_addition_to_the_shifts_beside_the_defect_if_it_were_alone,_with_no_background_or_free_carriers,_as_a_point_charge_in_the_film's_calculated_static_permittivity_eV": 0.31, "mean_seconds_for_one_hole_on_16_vCPUs,_with_the_last_two_starting_from_r²SCAN's_orbitals": {"the start in PBEsol": 247, "r²SCAN": 398, "LAK": 629, "HSE06": 2596}, "run_times": ["r²SCAN ground state, with core levels and field gradients, in VASP, 2 runs (179 to 180 atoms): 721 to 857 s each on 16 vCPUs (AMD EPYC, Intel Xeon).", "single points with a core hole in r²SCAN, then LAK, then HSE06, in VASP, 2 runs (179 atoms): 3,396 to 4,346 s each on 16 vCPUs (AMD EPYC, Intel Xeon).", "LAK ground state, with core levels and field gradients, in VASP (179 atoms): 672 s on 16 vCPUs (Intel Xeon).", "HSE06 ground state, with core levels and field gradients, in VASP (179 atoms): 3,676 s on 16 vCPUs (AMD EPYC)."]}